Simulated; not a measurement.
{"formula": "Cs2IrTe3O12", "space_group": "C2/m", "property": "band gap", "method": {"name": "HSE06, without phonons or spin–orbit coupling", "program": "dft", "known_error": "In our one test on a magnet of a 4d or 5d metal HSE06's gap was about 2 eV wider than the measured one, and in 44 magnetic insulators of 3d metals it missed by 0.7 eV on average."}, "notes": ["The least direct gap is taken within one spin.", "HSE06's band edges were sought on its k-mesh, at points where the ground state's bands lie at or near their edges, and where its own levels pointed to a narrower gap. So a place that symmetry doesn't fix is usually taken from those bands, and is only rough.", "HSE06 with spin–orbit coupling isn't set up here for magnets.", "Spin–orbit coupling, which is left out, may change this gap.", "An atomic sphere holds only a third to three quarters of a 4d or 5d ion's spin.", "Coordinates of k are in the reciprocal axes of the conventional cell.", "The remaining notes are on the crystal's structure and ground state.", "The ground state's two gaps alone don't show whether spin–orbit coupling has inverted the bands.", "The magnetic orders were compared without spin–orbit coupling, which is strong on Ir, and can change which is lowest.", "r²SCAN can choose the wrong magnetic order, or give one to a crystal that really has none."], "caution": "Some of these results are doubtful; see the notes after them.", "values": {"band_gap_eV": 1.29, "gap_type": "indirect", "valence_top_at": "Γ", "conduction_bottom_at": "near k = (1, 0.42, −0.5)", "least_direct_gap_eV": 1.55, "least_direct_gap_at": "near k = (0, 0.47, 0.5)", "band_gap_with_spin_orbit_eV": null, "sizes_of_the_largest_moments_within_atomic_spheres_μB": {"Ir": 0.5}}, "structure": {"cell": {"a": 12.272, "b": 7.302, "c": 7.139, "beta": 124.12}, "sites": [["Cs", "4i", 0.3782, 0, 0.6303], ["Ir", "2a", 0, 0, 0], ["Te", "2c", 0, 0, 0.5], ["Te", "4e", 0.25, 0.25, 0], ["O", "4i", 0.075, 0, 0.3253], ["O", "4i", 0.3154, 0, 0.079], ["O", "8j", 0.1195, 0.2108, 0.0588], ["O", "8j", 0.1271, 0.1921, 0.6789]], "relaxed_in": "r²SCAN", "starting_structure": "a guess, made by putting other elements into another crystal's structure, and relaxing or resizing it with learned potentials"}, "ground_state": {"method": "r²SCAN", "program": "dft", "energy_above_hull_meV_per_atom": 0, "band_gap_eV": 0.08, "band_gap_with_spin_orbit_eV": 0.19, "magnetic_order": "ferromagnetic"}, "notes_on_the_results": {"notes": ["Both edges belong to the minority spin.", "HSE06 can hold up moments and open a false gap in a compound of a 4d or 5d metal that is really a metal, as many ruthenates and molybdates are.", "The remaining notes are on the crystal's structure and ground state.", "The crystal's relaxation began in space group R-3m with 18 atoms in the primitive cell, and didn't keep that symmetry."]}, "run_times": {"this_property": ["HSE06 single point with band energies, 2 runs (18 atoms, 3×3×3 k-mesh, spin-polarised): 31 s (bands at 7 k-points) and 66 s (bands at 14 k-points) on 16 vCPUs."]}}